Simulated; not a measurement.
{"formula": "C2H6MnO6S", "space_group": "Fddd", "property": "orbital make-up of the electronic states", "method": {"name": "r²SCAN+U+rVV10 (U = 1.7 eV on Mn), with Löwdin's projections of the states", "program": "our DFT code", "known_error": "In our tests on eleven compounds of Cr to Ni, VASP's U, which acts on other orbitals than our DFT code's, gave the d states 1 to 9 points more of the valence edge, in one made the lowest empty state another band's, and moved the d states' centre up by up to 0.4 eV and the anion's p down by up to 0.6 in the five where those were compared, while another choice of orbitals often changes a share by 10 to 60% of itself."}, "notes": ["Our DFT code projects the states on free atoms' orbitals, made orthogonal by Löwdin's method, and our own script averages over energy, so counts and shares are approximate.", "A shell's centre is the mean energy of the middle 80% of its filled states, over all its element's atoms, and its marks are the means around their 10% and 90% points. Its count includes its share of the bonds, so a formally empty shell has one too.", "Energies are from the valence-band top, and states are counted down to −12 eV. A shell may have gaps between its marks, so its centre is a mean and needn't be a level. Weight in a distant band can pull a mark far out, and the centre too.", "The U lowers the filled states of the shell that it acts on and raises the empty ones, so these figures depend on its size.", "The shares of the highest filled and the lowest empty state are means over any states that are degenerate with them. Those within 0.3 eV can differ, since a flatter band nearby can outweigh that state.", "The rest of the states lies in shells that aren't named, such as most elements' outer s, or in no orbital, as between the atoms. At the lowest empty state it is so large that the named shells are a poor description. Most metals' empty p shells aren't projected on, so their neighbours' counts and shares take in part of that weight.", "The remaining notes are on the crystal's structure and ground state.", "In our tests on oxides of divalent Mn or Ni, the gap in r²SCAN with a U was mostly too narrow, by up to 1.8 eV.", "r²SCAN+U+rVV10 can choose the wrong magnetic order, or give one to a crystal that really has none."], "caution": "Some of these results are doubtful; see the notes after them.", "structure": {"origin_choice": 2, "cell": {"a": 12.4, "b": 13.264, "c": 13.998}, "sites": [["Mn", "16g", 0.125, 0.125, 0.3071], ["H", "32h", 0.0182, 0.3615, 0.7748], ["H", "32h", 0.0554, 0.0233, 0.5945], ["H", "32h", 0.0784, 0.2769, 0.4367], ["C", "32h", 0.0107, 0.282, 0.7939], ["O", "32h", 0.0468, 0.35, 0.1766], ["O", "32h", 0.0663, 0.0279, 0.1947], ["O", "32h", 0.106, 0.0011, 0.4084], ["S", "16f", 0.125, 0.2862, 0.125]], "relaxed_in": "r²SCAN+U+rVV10 (U = 1.7 eV on Mn)", "starting_structure": "a measured one from the Crystallography Open Database"}, "values": {"filled_shells": {"Mn 3d": {"electrons_per_atom": 5.2, "centre_eV": -1.8, "lower_mark_eV": -4.8, "upper_mark_eV": -0.1}, "H 1s": {"electrons_per_atom": 0.6, "centre_eV": -5.85, "lower_mark_eV": -10.5, "upper_mark_eV": -2.4}, "C 2p": {"electrons_per_atom": 2.8, "centre_eV": -5.7, "lower_mark_eV": -8.7, "upper_mark_eV": -2.2}, "O 2p": {"electrons_per_atom": 4.9, "centre_eV": -4.2, "lower_mark_eV": -8.3, "upper_mark_eV": -1.3}, "S 3p": {"electrons_per_atom": 1.2, "centre_eV": -7.18, "lower_mark_eV": -8.1, "upper_mark_eV": -4.4}}, "shares_within_0.3_eV_of_the_valence_band_top_percent": {"Mn 3d": 57, "O 2p": 36, "H 1s": 1, "C 2p": 1, "the rest": 5}, "shares_within_0.3_eV_of_the_conduction_band_bottom_percent": {"Mn 3d": 77, "C 2p": 3, "H 1s": 3, "O 2p": 2, "S 3p": 1, "the rest": 14}, "shares_of_the_highest_filled_state_percent": {"Mn 3d": 53, "O 2p": 40, "H 1s": 1, "C 2p": 1, "the rest": 4}, "shares_of_the_lowest_empty_state_percent": {"H 1s": 12, "Mn 3d": 8, "C 2p": 6, "O 2p": 5, "the rest": 69}}, "ground_state": {"method": "r²SCAN+U+rVV10", "program": "our DFT code", "energy_above_hull_meV_per_atom": 138, "magnetic_order": "antiferromagnetic"}, "notes_on_the_results": {"notes": ["What a shell has below the lowest energy that is counted, as in the 2s bands of N, O and F, is left out, so its count can be short. That limit may run through a band here, so the marks and centres of H 1s may depend on it."]}, "run_times": {"this_property": ["Our DFT code, r²SCAN+U+rVV10 single point with density of states (64 atoms, 4×4×4 k-mesh, 8×8×8 k-mesh for the density of states, spin-polarised): 12 min on 16 vCPUs (AMD EPYC)."]}}